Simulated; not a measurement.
{"formula": "PdGeSeS2", "space_group": "C2/m", "property": "point defect", "of": {"defect": "S vacancy", "site": ["S", "4i", 0.1294, 0, 0.9646]}, "method": {"name": "r²SCAN+rVV10 supercell at one k-point, searched from several starting structures in PBEsol, corrected for its size, and set against HSE06's band edges", "program": "VASP 6.6.1, with our DFT code for the band edges and the permittivity, and pydefect 0.10.1 for the correction", "known_error": "Seven anion vacancies' levels were 0.6 eV from measured ones on average; formation energies were 0.5 eV off for Schottky and Frenkel pairs, nearly all in halides, and a like calculation of neutral oxygen vacancies was 0.8 eV off."}, "notes": ["Charges from +2 to −2 were calculated, in a supercell of 50 atoms whose images lie 10.1 Å apart. There, at one mean-value k-point, away from Γ, VASP relaxed 15 defect structures with PBEsol, and then, with r²SCAN+rVV10, the best at each charge that the defect held. A relaxation stops, often at its first step in the second functional, once it is predicted to gain under 4 meV more in the first or 8 meV in the second, and that gain is counted. One that runs out of steps may have up to 50 meV left. The size correction (after Kumagai and Oba) uses a static permittivity of 6.4 to 11.7 by axis. Of two sites it is on the one that is lowest at a charge of +2, by 0.61 eV in PBEsol. Its other charges were started only there, and on another site its levels may differ.", "The remaining notes are on the crystal's structure and ground state.", "The gap in r²SCAN+rVV10 is typically 20 to 30% too narrow, by our tests."], "caution": "Some of these results are doubtful; see the notes after them.", "values": {"host_band_gap_eV": 2.04, "stable_charges": [2, 0, -1, -2], "transition_levels": [{"charges": "+2/0", "above_valence_band_eV": 0.42, "below_conduction_band_eV": 1.62}, {"charges": "0/-1", "above_valence_band_eV": 1.29, "below_conduction_band_eV": 0.75}, {"charges": "-1/-2", "above_valence_band_eV": 1.75, "below_conduction_band_eV": 0.3}], "formation_energy_with_fermi_level_at_valence_band_top_eV": {"+2": 0.92, "+1": 1.86, "0": 1.77, "-1": 3.06, "-2": 4.81}, "formation_energy_with_fermi_level_in_mid_gap_eV": 1.77, "growth_for_these_energies": {"favours_the_defect": "most", "chemical_potentials_from_elements_at_0_K_eV": {"S": -0.3}, "in_equilibrium_with": ["solid PdGeS₃ from the Materials Project", "solid PdGeS (structure by analogy)"]}, "opposite_growth": {"chemical_potentials_from_elements_at_0_K_eV": {"S": -0.3}, "in_equilibrium_with": ["solid PdGeS₃ from the Materials Project", "solid PdGeSe₃ from Alexandria", "solid GeS₂ from the Materials Project", "solid PdSe₂ (structure by analogy)"], "adds_to_formation_energy_eV": 0.01}, "unpaired_electrons": {"+2": 0, "0": 0, "-1": 1, "-2": 0}, "capture_of_a_carrier": {"charge_before": -1, "captures": "hole", "zero_phonon_line_eV": 1.29, "relaxation_energy_eV": 0.24, "mean_phonon_energy_meV": 27, "huang_rhys_factor": 8.9, "classical_barrier_to_nonradiative_capture_eV": 1.19, "emission_peak_if_radiative_eV": 1.06, "emission_width_at_300_K_eV": 0.27}}, "structure": {"cell": {"a": 14.324, "b": 3.502, "c": 9.364, "beta": 107.33}, "sites": [["Pd", "4i", 0.1174, 0, 0.4823], ["Ge", "4i", 0.4152, 0, 0.1904], ["Se", "4i", 0.4118, 0, 0.7071], ["S", "4i", 0.1294, 0, 0.9646], ["S", "4i", 0.3251, 0, 0.3476]], "relaxed_in": "r²SCAN+rVV10", "starting_structure": "a calculated one from the Open Quantum Materials Database"}, "ground_state": {"method": "r²SCAN+rVV10", "program": "our DFT code", "energy_above_hull_meV_per_atom": 2, "magnetic_order": "none"}, "notes_on_the_results": {"notes": ["Aligned by the mean electrostatic potential, HSE06's valence-band top lies 0.46 eV below r²SCAN+rVV10's, and its conduction-band bottom 0.34 eV above r²SCAN+rVV10's, whose gap is 1.24 eV with the supercell's settings. Unless it is said below, a deep level stays put while those edges move, so its depth changes by that edge's shift.", "The level (+2/0) takes more than one electron at once (negative U), and there the charge +1 lies 0.51 eV higher.", "At a charge of +2, one Ge atom nearby moves 1.0 Å away from the site, and then has 2 S at 2.18 to 2.21 Å, 1 Se at 2.31 Å and 1 Pd at 2.64 Å, while one other Ge atom moves 1.0 Å away from the site. At a charge of 0, its 2 nearest Ge (at first 2.24 Å away) move about 0.2 Å inwards. At a charge of −1, with one unpaired electron and 42% of the atoms' spin on two Ge, its 2 nearest Ge (at first 2.24 Å away) move about 0.3 Å inwards. At a charge of −2, its 2 nearest Ge (at first 2.24 Å away) move about 0.35 Å inwards.", "These energies put the crystal 2 meV per atom above its competing phases of other formulas, which is within the functional's error, so it is taken as level with them, which narrows the chemical potentials' range or fixes them.", "At a charge of −1 the defect can capture a hole from the valence-band top, which frees 1.29 eV. The atoms then move, by 3.8 amu^½ Å in mass-weighted distance, and give 0.24 eV to phonons, so the emission peaks at 1.06 eV. Of that relaxation, 0.02 eV is the correction for the cell's size, mostly for the ions' polarisation beyond it. The motion and its forces are only those within the cell. By the forces that set off that motion, the phonons' mean energy is 27 meV, and so the Huang–Rhys factor is 8.9. That makes the band 0.19 eV wide at half its height in the cold, and 0.27 eV at 300 K. The two states' parabolas cross 1.2 eV up, which is the classical barrier to capture without light. Any error in HSE06's gap passes into these energies. Stiff modes rule the phonons' mean energy, so the Huang–Rhys factor is a lower bound. In our tests in GaN, this method's emission peaks were 0.15 to 0.9 eV too low.", "That near the conduction-band bottom, and at so high a charge, (−1/−2) may not lie in the gap at all, given the error of the correction for the cell's size.", "The level (+2/0) lies inside r²SCAN's own valence band, and would leave the gap if it moved with that edge to HSE06's. The level (−1/−2) lies inside r²SCAN's own conduction band, and would leave the gap if it moved with that edge to HSE06's. Only the nearest neighbours are listed, so longer bonds may be left out."]}, "run_times": {"this_property": ["Our DFT code, r²SCAN single point, 2 runs (10 atoms): 11 s (60 k-points) and 23 s (225 k-points) on 4 vCPUs (AMD EPYC).", "Our DFT code, r²SCAN single point with band energies (10 atoms, 60 k-points, bands at 104 k-points): 9 s on 16 vCPUs (AMD EPYC).", "Our DFT code, r²SCAN single point with band energies, 2 runs (10 atoms, 60 k-points): 13 s (bands at 26 k-points) and 16 s (bands at 32 k-points) on 4 vCPUs (AMD EPYC).", "Our DFT code, HSE06 single point with band energies (10 atoms, 60 k-points, bands at 5 k-points): 2.2 min on 16 vCPUs (Intel Xeon).", "Our DFT code, r²SCAN single point with band energies (10 atoms, 96 k-points, bands at 4 k-points): 10 s on 4 vCPUs (Intel Xeon).", "Our DFT code, r²SCAN DFPT Γ-point phonons, permittivity and Born charges with their ground state (10 atoms, 60 k-points, further k-points of its own for the field's response): 56 s on 16 vCPUs (Intel Xeon).", "pydefect, finite-size charge corrections, 16 runs: 2 to 3 s each on 4 vCPUs, summing to 38 s.", "Its runs, timed or not, include those on the perfect crystal, and any on an element, but not those behind its hull of competing phases."]}}